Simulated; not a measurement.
{"formula": "RbBe2(BO3)F2", "space_group": "R-3c", "property": "Seebeck coefficient against doping and temperature", "of": {"carriers": "electrons"}, "method": {"name": "Boltzmann equation at a constant relaxation time, on r²SCAN's bands with spin–orbit coupling", "program": "The DFT code and BoltzTraP2 26.3.1", "known_error": "In our only tests with gaps over 1 eV in r²SCAN, on three oxides and TiCoSb, whose gaps reach 2.2 eV, it fell short of all 14 measured coefficients, typically by a third."}, "notes": ["BoltzTraP2 interpolated the bands from 71 k-points that symmetry leaves distinct, and misses further points near the edges by about 1 meV.", "Each mass is that of one parabolic band with as many electrons and the same conductivity or Seebeck coefficient.", "The values without an axis are for grains of all orientations side by side.", "While one sign of carrier conducts, the coefficient depends on how the relaxation time changes with energy, and not on its length. The second set of values has scattering in proportion to the density of states, which in doped crystals missed measurements by more, nearly always falling short, and sometimes had the wrong sign.", "Doping only moves the Fermi level in the static crystal's bands, which is crude at 10²¹ per cm³. Phonon drag and polarons are left out, and whether the crystal can be so doped or so heated isn't calculated.", "The remaining notes are on the crystal's structure and ground state.", "The gap in r²SCAN is typically 20 to 30% too narrow, by our tests."], "caution": "Some of these results are doubtful; see the notes after them.", "structure": {"cell": {"a": 4.442, "c": 39.535}, "sites": [["Rb", "6b", 0, 0, 0], ["Be", "12c", 0, 0, 0.0976], ["B", "6a", 0, 0, 0.25], ["O", "18e", 0.3087, 0, 0.25], ["F", "12c", 0, 0, 0.1362]], "relaxed_in": "r²SCAN", "starting_structure": "a calculated one from the Open Quantum Materials Database"}, "values": {"net_doping_per_cm3": [1e+18, 1e+19, 1e+20, 1e+21], "seebeck_coefficient_microvolt_per_K": {"300 K": [-417, -225, -74, null], "600 K": [-508, -313, -138, null], "900 K": [-564, -366, -181, null]}, "seebeck_coefficient_with_scattering_by_density_of_states_microvolt_per_K": {"300 K": [-368, -182, -46, null], "600 K": [-460, -266, -101, null], "900 K": [-515, -319, -141, null]}, "seebeck_coefficient_by_axis_microvolt_per_K": {"a": {"300 K": [-418, -226, -76, null], "600 K": [-508, -312, -136, null], "900 K": [-562, -365, -178, null]}, "c": {"300 K": [-417, -225, -71, null], "600 K": [-509, -313, -140, null], "900 K": [-566, -369, -186, null]}}, "conductivity_over_relaxation_time_1e18_per_ohm_m_s": {"300 K": [0.051, 0.5, 4.9, null], "600 K": [0.05, 0.49, 4.9, null], "900 K": [0.049, 0.49, 4.9, null]}, "conductivity_over_relaxation_time_by_axis_1e18_per_ohm_m_s": {"a": {"300 K": [0.047, 0.46, 4.5, null], "600 K": [0.046, 0.46, 4.5, null], "900 K": [0.045, 0.45, 4.4, null]}, "c": {"300 K": [0.059, 0.59, 5.5, null], "600 K": [0.057, 0.57, 5.6, null], "900 K": [0.057, 0.57, 5.7, null]}}, "fermi_level_above_the_conduction_band_bottom_eV": {"300 K": [-0.06, 0.01, 0.13, null], "600 K": [-0.17, -0.05, 0.12, null], "900 K": [-0.31, -0.13, 0.09, null]}, "conductivity_mass_in_electron_masses": {"300 K": [0.56, 0.56, 0.58, null], "600 K": [0.57, 0.57, 0.58, null], "900 K": [0.57, 0.58, 0.58, null]}, "seebeck_mass_in_electron_masses": {"300 K": [0.55, 0.55, 0.55, null], "600 K": [0.56, 0.56, 0.58, null], "900 K": [0.57, 0.57, 0.58, null]}, "highest_power_factor_over_relaxation_time_1e10_W_per_m_K2_s": {"300 K": 3.1, "600 K": 9.5, "900 K": 17}, "doping_at_that_power_factor_per_cm3": {"300 K": 3e+19, "600 K": 2e+20, "900 K": 2e+20}, "seebeck_coefficient_at_that_power_factor_microvolt_per_K": {"300 K": -137, "600 K": -99, "900 K": -133}, "with_a_coefficient_of_at_least_100_microvolt_per_K": {"highest_power_factor_over_relaxation_time_1e10_W_per_m_K2_s": {"600 K": 9.5}, "doping_at_that_power_factor_per_cm3": {"600 K": 2e+20}, "seebeck_coefficient_at_that_power_factor_microvolt_per_K": {"600 K": -101}}, "gap_of_these_bands_eV": 6.74}, "ground_state": {"method": "r²SCAN", "program": "dft", "energy_above_hull_meV_per_atom": 0, "magnetic_order": "none"}, "notes_on_the_results": {"notes": ["The bands have a gap of 6.74 eV, against a gap of 6.74 eV without spin–orbit coupling.", "Within 0.3 eV of their bottom, the conduction bands have minima at Γ (one valley).", "A null Seebeck coefficient at one doping is where the Fermi level would lie over 0.5 eV beyond the gap, which wasn't calculated.", "The highest power factor is sought among the dopings of 10¹⁷ to 10²¹ per cm³ that give the coefficient the carriers' own sign, and leave the Fermi level within 0.5 eV of the gap. At 600 K its coefficient is under 100 μV/K in size, so the carriers' own conduction of heat would leave a poor thermoelectric."]}, "run_times": {"this_property": ["r²SCAN+SOC single point with band energies, 3 runs (18 atoms, 49 k-points): from 14 s (bands at 42 k-points) to 20 s (bands at 29 k-points) on 16 vCPUs (Intel Xeon), summing to 51 s.", "BoltzTraP2, band interpolation and Boltzmann transport (18 atoms, 10 bands, 71 irreducible k-points): 6 s on 4 vCPUs (AMD EPYC).", "BoltzTraP2, band interpolation and search for valleys (18 atoms, 10 bands, 71 irreducible k-points): 4 s on 4 vCPUs (AMD EPYC).", "Together these used 14 vCPU-minutes."]}}